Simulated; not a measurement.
{"formula": "HgIn2ICl", "space_group": "C2/m", "property": "Bader charges", "method": {"name": "r²SCAN+rVV10, with Bader's analysis of the density", "program": "our DFT code", "known_error": "In our tests on over 100 crystals, our DFT code's and VASP's mean charges of an element differed by 0.01 e in the median, and by about 0.3 e at most, in perchlorates, where our DFT code's match a calculation with all the electrons."}, "notes": ["Sites are numbered by element in the order of the structure's list, and are given only where an element's atoms differ by 0.05 e or more.", "A Bader charge is not an oxidation state: in a salt it's usually smaller, and in an alloy it also counts how the atoms share the space.", "Our own script averages the atoms' charges, and gives any maximum of the density on a bond between two like atoms of a non-metal or metalloid to those atoms.", "The values leave out spin–orbit coupling.", "The remaining notes are on the crystal's structure and ground state.", "With spin–orbit coupling a gap in r²SCAN+rVV10 is usually too narrow, so it needn't be nearer the real one than the gap without."], "caution": "The crystal's structure or ground state is in some doubt; see the notes after the results.", "values": {"mean_charges_e": {"Hg": -0.09, "In": 0.69, "I": -0.56, "Cl": -0.73}, "charges_of_unlike_sites_e": {"In1": 0.73, "In2": 0.65}, "mean_basin_volumes_Å3": {"Hg": 33.4, "In": 27.1, "I": 42.8, "Cl": 30.5}}, "structure": {"cell": {"a": 13.33, "b": 4.813, "c": 10.231, "beta": 101.54}, "sites": [["Hg", "4i", 0.0177, 0, 0.3286], ["In", "4i", 0.1288, 0, 0.0695], ["In", "4i", 0.3832, 0, 0.387], ["I", "4i", 0.2829, 0, 0.6827], ["Cl", "4i", 0.3493, 0, 0.0929]], "relaxed_in": "r²SCAN+rVV10", "starting_structure": "a calculated one from the Alexandria database"}, "ground_state": {"method": "r²SCAN+rVV10", "program": "our DFT code", "energy_above_hull_meV_per_atom": 53, "magnetic_order": "none"}, "notes_on_the_results": {"notes": ["The remaining notes are on the crystal's structure and ground state.", "At its size, the gap in r²SCAN+rVV10 is typically 20 to 40% too narrow, by our tests, and can be under half the real one."]}, "run_times": {"this_property": ["Our DFT code, r²SCAN+rVV10 single point with Bader charges (10 atoms, 128 k-points): 19 s on 16 vCPUs (Intel Xeon)."]}}